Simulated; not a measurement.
{"formula": "Ca2V2O7", "space_group": "C2/m", "property": "point defect", "of": {"defect": "interstitial O"}, "method": {"name": "r²SCAN supercell at one k-point, searched from several starting structures in PBEsol, corrected for its size, and set against HSE06's band edges", "program": "VASP 6.6.1, with our DFT code for the band edges and the permittivity, and pydefect 0.10.1 for the correction", "known_error": "This sort of defect wasn't checked systematically, but donors' levels deeper than 0.1 eV were 0.4 eV from measured ones on average, and anion vacancies' 0.6 eV, and localised holes were up to 0.8 eV too deep; formation energies were 0.5 eV off for Schottky and Frenkel pairs, nearly all in halides, and a like calculation of neutral oxygen vacancies was 0.8 eV off."}, "notes": ["Charges from +2 to −2 were calculated, in a supercell of 66 atoms whose images lie 9.9 Å apart. There, at one mean-value k-point, away from Γ, VASP relaxed 17 defect structures with PBEsol, and then, with r²SCAN, the best at each charge that the defect held. A relaxation stops, often at its first step in the second functional, once it is predicted to gain under 4 meV more in the first or 8 meV in the second, and that gain is counted. One that runs out of steps may have up to 50 meV left. The size correction (after Kumagai and Oba) uses a static permittivity of 8.1 to 10.2 by axis.", "The remaining notes are on the crystal's structure and ground state.", "In our tests on thirteen oxides of pentavalent V, the gap in r²SCAN was from 13% narrower than the measured one to 30% wider, and more often wider."], "caution": "Some of these results are doubtful; see the notes after them.", "structure": {"cell": {"a": 7.221, "b": 9.262, "c": 4.951, "beta": 102.31}, "sites": [["Ca", "4g", 0, 0.3054, 0], ["V", "4i", 0.225, 0, 0.4105], ["O", "2c", 0, 0, 0.5], ["O", "4i", 0.3864, 0, 0.7123], ["O", "8j", 0.2408, 0.1503, 0.2227]], "relaxed_in": "r²SCAN", "starting_structure": "a calculated one from the Alexandria database"}, "values": {"host_band_gap_eV": 4.78, "stable_charges": [2, 1, 0, -1, -2], "transition_levels": [{"charges": "+2/+1", "above_valence_band_eV": 1.59, "below_conduction_band_eV": 3.19}, {"charges": "+1/0", "above_valence_band_eV": 1.64, "below_conduction_band_eV": 3.14}, {"charges": "0/-1", "above_valence_band_eV": null, "below_conduction_band_eV": null}, {"charges": "-1/-2", "above_valence_band_eV": 2.98, "below_conduction_band_eV": 1.8, "kind": "hole localised at the defect"}], "formation_energy_with_fermi_level_at_valence_band_top_eV": {"+2": -1.04, "+1": 0.55, "0": 2.19, "-1": 4.85, "-2": 7.82}, "formation_energy_with_fermi_level_in_mid_gap_eV": 2.19, "growth_for_these_energies": {"favours_the_defect": "most", "chemical_potentials_from_elements_at_0_K_eV": {"O": -1.1}, "in_equilibrium_with": ["O₂ gas at 1000 K and 1 bar"]}, "opposite_growth": {"chemical_potentials_from_elements_at_0_K_eV": {"O": -2.94}, "in_equilibrium_with": ["solid CaVO₃ from the Materials Project"], "adds_to_formation_energy_eV": 1.85}, "unpaired_electrons": {"+2": 2, "+1": 1, "0": 0, "-1": 1, "-2": 0}, "capture_of_a_carrier": {"charge_before": -1, "captures": "electron", "zero_phonon_line_eV": 1.8, "relaxation_energy_eV": 1.23, "mean_phonon_energy_meV": 67, "huang_rhys_factor": 18.4, "classical_barrier_to_nonradiative_capture_eV": 0.07, "emission_peak_if_radiative_eV": null, "emission_width_at_300_K_eV": null}}, "ground_state": {"method": "r²SCAN", "program": "our DFT code", "energy_above_hull_meV_per_atom": 0, "magnetic_order": "none"}, "notes_on_the_results": {"notes": ["Aligned by the mean electrostatic potential, HSE06's valence-band top lies 0.68 eV below r²SCAN's, and its conduction-band bottom 0.53 eV above r²SCAN's, whose gap is 3.57 eV with the supercell's settings. Unless it is said below, a deep level stays put while those edges move, so its depth changes by that edge's shift.", "The level (0/−1) isn't settled, since if the localised hole comes out too deep, it comes out too near the valence band. The crossing (0/−2) doesn't depend on that, and lies 2.82 eV above the valence-band top. At the level (−1/−2) the hole is localised on a pair of O that were 2.34 Å apart. Its energy is taken from the orbital that it empties, in the distorted cell with that orbital filled, since r²SCAN would spread it out, and moves with the valence-band top from r²SCAN to HSE06.", "At a charge of −2, it has 2 V at 1.94 Å, 1 O at 2.34 Å and 1 Ca at 2.57 Å, and one O atom has moved 1.2 Å away from it. At a charge of 0, it has 1 O at 1.50 Å. At a charge of +1, with one unpaired electron and 86% of the atoms' spin on two O, it has 1 O at 1.31 Å. At a charge of +2, with two unpaired electrons and 94% of the atoms' spin on two O, it has 1 O at 1.23 Å, and 2 V atoms have moved 1.0 Å away from it. At a charge of −1 the defect has the localised hole. It is shared by two O, which close from 2.34 to 2.09 Å and hold 39% of its orbital each.", "From its element at 0 K, whatever else that would form, it costs 1.10 eV less.", "At a charge of −1 the defect can capture an electron from the conduction-band bottom, which frees 1.80 eV. The atoms then move, by 2.9 amu^½ Å in mass-weighted distance, and give 1.23 eV to phonons, so the emission peaks at 0.57 eV. Of that relaxation, 0.33 eV is the correction for the cell's size, mostly for the ions' polarisation beyond it. The motion and its forces are only those within the cell. By the forces that set off that motion, the phonons' mean energy is 67 meV, and so the Huang–Rhys factor is 18. That makes the band 0.68 eV wide at half its height in the cold, and 0.73 eV at 300 K. The two states' parabolas cross 0.07 eV up, which is the classical barrier to capture without light. Any error in HSE06's gap passes into these energies. Stiff modes rule the phonons' mean energy, so the Huang–Rhys factor is a lower bound. By these energies so much of what the capture frees goes to phonons that it would hardly give light, so its peak and width are only for information. The electron is taken from its band's edge, though by this method it first traps itself in this crystal, by 0.57 eV, which would lower the zero-phonon line by as much. In our tests in GaN, this method's emission peaks were 0.15 to 0.9 eV too low.", "By this method a hole also traps itself in the perfect crystal, by 0.69 eV, so no more than the rest of its depth binds it to the defect.", "These numbers aren't settled, and are only for information. Counted from the valence-band top, the runs put the level (0/−1) at 2.66 eV.", "O₂ is taken as no richer than at 1000 K and 1 bar, and all else is at 0 K. With the Fermi level less than 0.52 eV above the valence-band top, or less than 0.87 eV below the conduction-band bottom, its energy is below zero, so it would form until it had pushed the Fermi level back.", "The charges +1 and −1 are stable by 0.16 eV at most, which is within this method's error, so they may not all be stable. Each charge's spin was chosen at a k-point that splits degenerate levels, and in PBEsol unless another came close there, so a higher one may be the true one. Only its likeliest places were calculated, so a lower one may have been missed. Only the nearest neighbours are listed, so longer bonds may be left out. In such a compound of V, HSE06's gap may be too wide as well as too narrow, and the levels' depths err with it. The edges' error also passes into the formation energies of charged states, and of those with a shallow or localised carrier."]}, "run_times": {"this_property": ["Our DFT code, r²SCAN single point (11 atoms, 60 k-points): 8 s on 4 vCPUs (AMD EPYC).", "Our DFT code, HSE06 single point with band energies (11 atoms, 36 k-points, bands at 4 k-points): 43 s on 16 vCPUs (AMD EPYC).", "Our DFT code, r²SCAN single point with band energies (11 atoms, 135 k-points, bands at 4 k-points): 10 s on 4 vCPUs (AMD EPYC).", "Our DFT code, r²SCAN DFPT Γ-point phonons, permittivity and Born charges with their ground state (11 atoms, 60 k-points, further k-points of its own for the field's response): 19 s on 16 vCPUs (AMD EPYC).", "pydefect, finite-size charge corrections, 23 runs: 2 to 4 s each on 4 vCPUs, summing to 56 s.", "Its runs, timed or not, include those on the perfect crystal, and any on an element, but not those behind its hull of competing phases."]}}